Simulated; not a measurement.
{"formula": "La(NO3)3", "space_group": "P2_1/c", "property": "relaxed structure and formation energy", "method": {"name": "r²SCAN+rVV10", "program": "dft", "known_error": "On layered crystals in our tests, it missed measured formation enthalpies by 0.08 eV per atom and volumes by 1.9% on average. Its competing phases and elements may have used any of our builds. Put on one zero, their energies agreed within 0.13 meV per atom in nine of ten, but about one magnetic run in fifty ended in another state."}, "notes": ["A learned potential took the relaxation's first steps, and DFT finished it. No distortion of lower symmetry was looked for, except any that an order of spins or orbitals brings, so the crystal may be unstable against one.", "The hull is built from a list of measured and predicted phases of these elements, in the same method. Most of those were relaxed by a learned potential and then loosely by DFT, which in a few left the potential's cell as it was.", "A label such as N1 counts that element's sites, in the structure's order.", "The formation energy is relative to double hcp La, N₂ molecules and O₂ molecules.", "Our list of phases has no other structure of this formula, so none was compared.", "The gap in r²SCAN+rVV10 is typically 20 to 30% too narrow, by our tests."], "structure": {"cell": {"a": 10.994, "b": 6.404, "c": 10.081, "beta": 93.79}, "sites": [["La", "4e", 0.2396, 0.1698, 0.2095], ["N", "4e", -0.0017, 0.12, 0.6617], ["N", "4e", 0.2943, 0.7178, 0.1904], ["N", "4e", 0.3869, 0.2105, 0.9672], ["O", "4e", 0.0406, 0.2319, 0.5739], ["O", "4e", 0.0641, 0.083, 0.7666], ["O", "4e", 0.1063, 0.5479, 0.8539], ["O", "4e", 0.2247, 0.6949, 0.6034], ["O", "4e", 0.2689, 0.2134, 0.9555], ["O", "4e", 0.3173, 0.5281, 0.1822], ["O", "4e", 0.3412, 0.6763, 0.7845], ["O", "4e", 0.4363, 0.1545, 0.0751], ["O", "4e", 0.4427, 0.2345, 0.3713]], "relaxed_in": "r²SCAN+rVV10", "before_relaxation": {"source": "a guess, made by putting other elements into another crystal's structure, and relaxing or resizing it with learned potentials", "space_group": "P2_1/c", "cell": {"a": 11.318, "b": 6.366, "c": 9.917, "beta": 93.33}, "sites": [["La", "4e", 0.2377, 0.173, 0.2111], ["N", "4e", 0.0043, 0.1105, 0.6655], ["N", "4e", 0.2946, 0.7201, 0.1959], ["N", "4e", 0.388, 0.2152, 0.9685], ["O", "4e", 0.0441, 0.2261, 0.577], ["O", "4e", 0.0698, 0.0671, 0.7688], ["O", "4e", 0.098, 0.5414, 0.8483], ["O", "4e", 0.228, 0.6958, 0.6056], ["O", "4e", 0.2729, 0.2233, 0.9586], ["O", "4e", 0.3202, 0.5309, 0.1892], ["O", "4e", 0.336, 0.6708, 0.7921], ["O", "4e", 0.4351, 0.1585, 0.0774], ["O", "4e", 0.4414, 0.2333, 0.3698]]}}, "values": {"formation_energy_eV_per_atom": -1.09, "energy_above_hull_meV_per_atom": 0, "cohesive_energy_eV_per_atom": 4.49, "band_gap_eV": 3.83, "gap_is_direct": false, "least_direct_gap_eV": 3.85, "density_g_per_cm3": 3.05, "volume_Å3_per_atom": 13.62, "magnetic_order": "none", "dimensions_of_bonding": 2, "is_polar": false, "nearest_neighbours_Å": {"N–O": 1.23, "La–O": 2.47}, "neighbours": {"La": "10 O at 2.47 to 2.71 Å", "N1, N2 and N3": "3 O at 1.23 to 1.30 Å", "O1, O2, O3, O4, O6, O7, O8 and O9": "1 N at 1.23 to 1.26 Å and 1 La at 2.47 to 2.71 Å", "O5": "1 N at 1.30 Å and 2 La at 2.59 and 2.62 Å"}, "shortest_distances_of_other_pairs_Å": {"La–N": 2.97}, "lowest_mixture_of_other_formulas": [{"formula": "N2O4", "space_group": "Im-3", "share_of_atoms": 0.462, "formation_energy_eV_per_atom": -0.233, "structure_is_from": "the Materials Project"}, {"formula": "LaO(NO3)", "space_group": "Pcca", "share_of_atoms": 0.462, "formation_energy_eV_per_atom": -1.894, "structure_is_by_analogy": true}, {"formula": "O2", "space_group": "C2/m", "share_of_atoms": 0.077, "formation_energy_eV_per_atom": -0.068, "structure_is_from": "the Materials Project"}], "energy_above_that_mixture_meV_per_atom": -103}, "measured": ["Measured on La(NO3)3 (phase not stated): formation enthalpy -1254.4 kJ/mol (298 K)."], "notes_on_the_results": {"notes": ["Through its 10 O, La shares edges with 4 N, and corners with 2 La and 2 N. Through their 3 O, N1 and N2 each share an edge with 1 La, and a corner with 1 La. Through its 3 O, N3 shares edges with 2 La.", "The strongest bonds, judged by their lengths, form layers, and the shortest contact between those is O–O at 2.91 Å.", "The relaxed crystal is itself among the listed phases, one built by analogy with a form of GdN₃O₉.", "No moments survive from a start with parallel spins.", "The band gap is indirect, from the zone-boundary point k = (0.5, 0, 0) to Γ. At their nearest, the two edges' k-points lie 0.29 Å⁻¹ apart. The least direct gap lies at Γ. Here k is in the reciprocal axes of the conventional cell."]}, "run_times": {"relaxation_and_ground_state": ["The learned potential PET-MAD, first guess at the structure, which DFT may not use (52 atoms): 17 s on 4 vCPUs (Intel Xeon).", "r²SCAN+rVV10 single point (52 atoms, 12 k-points, spin-polarised): 15 s on 16 vCPUs (AMD EPYC).", "r²SCAN+rVV10 relaxation, 2 runs (52 atoms): 24 s (60 k-points, 2 steps) and 29 s (12 k-points, 10 steps) on 16 vCPUs (AMD EPYC).", "r²SCAN+rVV10 single point with band energies, 2 runs (52 atoms, 18 k-points): 17 s (bands at 15 k-points) and 27 s (bands at 45 k-points) on 16 vCPUs (AMD EPYC).", "Together these used 31 vCPU-minutes."]}}